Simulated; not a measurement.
{"step": "NiI* → Ni* + I*", "face": "NiSi(111)", "about": "Part of a network of reactions for the thermal atomic layer deposition of NiSi on itself. The slab was cut from the crystal at rev-vdW-DF2's lattice (a = 5.156, b = 3.364, c = 5.600 Å), and is 8.2 Å thick, with its lowest 57% of atoms held and Ni and Si outermost. In rev-vdW-DF2 it had the lowest surface energy, by only 1 to 3%, of 39 endings of 9 low-index faces that aren't polar, each in its smallest cell, at chemical potentials midway between those of the film's equilibria with its two neighbouring solids. In rev-vdW-DF2's tests of this slab with Cl, CO and an adatom, a finer k-mesh than the energies' moved an energy of adsorption by up to 0.01 eV (0.8%), a wider cell (where the site was the same) by 0.009 eV (0.7%), and more held layers by 0.03 eV (2.3%), where the percentages are of those energies' mean size.", "method": "Plane-wave PAW DFT in our DFT code. rev-vdW-DF2 made the structures and vibrations, from starts that learned potentials proposed, and r²SCAN+rVV10, optB88-vdW and RPBE are single points on those structures. optB88-vdW is close kin to rev-vdW-DF2, so their agreement shows little, and RPBE has no dispersion, so it binds large fragments too weakly. A star marks what is adsorbed. Each fragment is alone in its cell on a clean face, where a film that grows is crowded and rough. Energies are electronic, with no zero-point energy unless they say so. The slab is Ni42Si48, with its lowest 51 atoms held, in a cell of 1.16 nm² by 25 Å, with a dipole correction. Its k-mesh is 2×2 shifted for structures and 3×3 shifted for energies, which are extrapolated from a Gaussian smearing of 0.2 eV. Each energy had a search for lower electronic states. rev-vdW-DF2's also tested for a magnet, and the other methods have spin only where it found one. Wavenumbers are with the slab held still, so by the reduced mass the stretch of a bond to one of its atoms is too low, by up to about half where that atom is much the lighter. Reactants and products are each at their lowest found, and apart, from runs that aren't among those timed here. Atoms count as bonded within 1.22 times the sum of their covalent radii plus 0.1 Å, and hollows of different stacking aren't told apart.", "search": "The learned potential PET-MAD began 18 scans and 40 guesses with the bonds half made, and refined the lowest, which it also tried at 24 other places. Another learned potential climbed from 32 copies of the lowest tops. DFT tried 4 of the lowest paths, and a lower one may exist. Moves between sites and conformers are taken to be faster than the step. One calculator jumped between all these structures, which is the likely cause of any warning on its trajectory's energy.", "known_errors": ["Against 15 barriers of small molecules on Ru, Rh, Ir and NiAl, derived from measurements (three are those of functionals that match molecular beams, one of them RPBE), the mean absolute error was 0.41 eV (46% of the mean size) in rev-vdW-DF2, 0.50 (55%) in r²SCAN+rVV10, 0.35 (39%) in optB88-vdW and 0.16 (18%) in RPBE. On average rev-vdW-DF2 put the 7 from the gas 0.56 eV (77%) too low, the 5 splittings on the surface 0.29 eV (31%) too low and the 3 recombinations 0.28 eV (22%) too high. In rev-vdW-DF2, 29 differences between them of over 0.2 eV (0.87 on average) were 58% off, and 86% had the right sign. So rev-vdW-DF2 missed our pass mark (0.2 eV and 25%, with differences under 50% off and 85% right in sign). RPBE met it. Trends between faces are barely tested. No measured case had a halogen, a precursor or a large ligand, or was on Mo or a silicide.", "In all 26 whole reactions that were checked against tabulated enthalpies (of metal halides, carbonyls and RuO₄), all four methods put the way from the gaseous precursor to the film too far uphill, by a mean 1.6 to 1.9 eV a molecule (47% to 57% of the mean size). Their spread doesn't show this error, and how it's shared among the steps is unknown.", "A random 162 steps were searched again on PET-MAD alone, about three times as hard and from another seed. In rev-vdW-DF2 its top was over 0.1 eV lower (about 14% of a typical barrier) in 24, and that much higher in 11. Only 10 of the lower ones were converged saddles that lead to the products, and those were at most 0.5 eV lower.", "As a test of the program alone, VASP made r²SCAN+rVV10 single points on the same structures for 1099 steps of smaller fragments without spin. Its barriers differed from our DFT code's by a mean 0.004 eV (0.6% of their mean size), and by at most 0.03."], "outcome": "The top is a saddle that was converged on DFT's forces, with a negative curvature along its mode. DFT relaxations from its two sides gave the structures before and after it. Those could stop at 0.05 eV/Å, so either may be a shelf and no true minimum.", "top_above_the_reactants_eV": {"rev-vdW-DF2": 0.42, "r²SCAN+rVV10": 0.49, "optB88-vdW": 0.43, "RPBE": 0.46, "range": "0.07 eV, 16% of their mean size (0.07 eV without RPBE)"}, "reaction_energy_eV": {"rev-vdW-DF2": 0.1, "r²SCAN+rVV10": 0.12, "optB88-vdW": 0.08, "RPBE": 0.07, "range": "0.05 eV, of values near zero (0.04 eV without RPBE)", "signs": "agree"}, "rates": {"about": "By transition-state theory, at kT/h over the highest in free energy of the top and the two sides, with no tunnelling, diffusion or count of equivalent paths. Where two fragments meet, a constant is per site, and is to be multiplied by both coverages. The adsorbate's atoms vibrate harmonically on a rigid slab, with imaginary modes and those under 50 cm⁻¹ raised to that, which understates the entropy of what is loosely bound.", "°C": [200, 300, 400], "forward": {"rev-vdW-DF2_zero_point_change_to_the_top_eV": -0.01, "rev-vdW-DF2_prefactor_over_the_top_at_300_°C_per_s": "1.6e+12", "log10_rate_constant_per_s": {"rev-vdW-DF2": [7.8, 8.5, 9.1], "r²SCAN+rVV10": [7.0, 8.0, 8.6], "optB88-vdW": [7.7, 8.5, 9.0], "RPBE": [7.4, 8.2, 8.8], "range": [0.8, 0.5, 0.5], "range_without_RPBE": [0.8, 0.5, 0.5]}}, "backward": {"rev-vdW-DF2_zero_point_change_to_the_top_eV": -0.01, "rev-vdW-DF2_prefactor_over_the_top_at_300_°C_per_s": "2.1e+12", "log10_rate_constant_per_s": {"rev-vdW-DF2": [9.0, 9.6, 10.0], "r²SCAN+rVV10": [8.4, 9.1, 9.6], "optB88-vdW": [8.6, 9.3, 9.7], "RPBE": [8.2, 9.0, 9.5], "range": [0.8, 0.6, 0.5], "range_without_RPBE": [0.6, 0.5, 0.4]}}}, "in_rev-vdW-DF2": {"apart": {"NiI*": "Ni to 2 Ni and 3 Si; I to 1 Si", "Ni*": "Ni to 3 Ni and 3 Si", "I*": "I to 1 Si"}, "along_the_path": {"before": {"eV_against_the_top_on_the_structures_mesh": -0.34, "parting_Ni1–I2_Å": 2.48, "bonded": "Ni to 3 Ni and 3 Si; I to 1 Ni"}, "top": {"eV_against_the_top_on_the_structures_mesh": 0.0, "parting_Ni1–I2_Å": 3.1, "bonded": "Ni to 2 Ni and 3 Si; I to 1 Ni and 1 Si"}, "after": {"eV_against_the_top_on_the_structures_mesh": -0.33, "parting_Ni1–I2_Å": 4.96, "bonded": "Ni to 3 Ni and 3 Si; I to 1 Si"}}, "at_the_top": {"bonds_to_the_slab_Å": {"Ni1–Si(s)": [2.24, 2.28, 2.29], "Ni1–Ni(s)": [2.5, 2.61], "I2–Ni(s)": [2.67], "I2–Si(s)": [2.81]}, "bader_charge_e": -0.5, "bader_charges_e": {"Ni1": -0.23, "I2": -0.27}, "work_function_eV": {"clean": 4.92, "with_it": 4.87}, "d_band_centre_of_the_bonded_atoms_when_clean_eV": -2.1, "largest_move_of_a_slab_atom_Å": 0.2, "wavenumbers_cm-1": "49i 47 105 148 198 200", "structure_Å": "Ni1 0.00 0.00 0.51; I2 -2.33 1.03 2.27; Ni(s) 1.32 0.87 -1.43; Si(s) -0.66 1.83 -0.68; Si(s) -1.06 -1.83 -0.23; Ni(s) -2.50 0.11 -0.23; Si(s) 2.12 -0.80 0.17; Si(s) -3.02 2.38 -0.10"}}, "run_times": ["a search for a fragment's poses with the learned potential PET-MAD (92 atoms): 133 s on 16 vCPUs (AMD EPYC).", "a search for a step's saddles with the learned potential PET-MAD (92 atoms): 678 s on 16 vCPUs (AMD EPYC).", "rev-vdW-DF2 search for a saddle and its ends in our DFT code, with the learned potential PET-MAD choosing the steps, 2 runs (92 atoms): 307 to 788 s each on 16 vCPUs (AMD EPYC).", "rev-vdW-DF2 relaxation of a slab in our DFT code (90 atoms): 40 s on 16 vCPUs (AMD EPYC).", "rev-vdW-DF2 single point on a slab in our DFT code, with a search for lower electronic states, 3 runs (90 to 92 atoms): 27 to 377 s each on 16 vCPUs (AMD EPYC).", "r²SCAN+rVV10 single point on a slab in our DFT code, with a search for lower electronic states, 2 runs (90 to 92 atoms): 126 to 523 s each on 16 vCPUs (AMD EPYC, Intel Xeon).", "optB88-vdW single point on a slab in our DFT code, with a search for lower electronic states, 2 runs (90 to 92 atoms): 44 to 70 s each on 16 vCPUs (AMD EPYC).", "RPBE single point on a slab in our DFT code, with a search for lower electronic states, 2 runs (90 to 92 atoms): 29 to 167 s each on 16 vCPUs (AMD EPYC, Intel Xeon).", "searches for saddles and their ends with a learned potential, and not DFT (92 atoms): 18 s on one shared H100.", "rev-vdW-DF2 force constants of an adsorbate by finite differences in our DFT code (92 atoms): 144 s on 16 vCPUs (AMD EPYC)."]}